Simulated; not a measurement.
{"formula": "Cs6BaI8", "space_group": "R-3", "property": "orbital make-up of the electronic states", "method": {"name": "r²SCAN+rVV10, with Löwdin's projections of the states", "program": "our DFT code", "known_error": "In our tests on 61 crystals, our DFT code and VASP agreed within 0.05 eV on a centre and 1 point on a share nine times in ten, but another choice of orbitals often changes a share by 10 to 60% of itself, and typically moves a centre by 0.1 eV, or by 0.3 for an early metal's d and 0.7 for a metal's p."}, "notes": ["Our DFT code projects the states on free atoms' orbitals, made orthogonal by Löwdin's method, and our own script averages over energy, so counts and shares are approximate.", "A shell's centre is the mean energy of the middle 80% of its filled states, over all its element's atoms, and its marks are the means around their 10% and 90% points. Its count includes its share of the bonds, so a formally empty shell has one too.", "Energies are from the valence-band top, and states are counted down to −17 eV. A shell may have gaps between its marks, so its centre is a mean and needn't be a level. Weight in a distant band can pull a mark far out, and the centre too.", "The shares of the highest filled and the lowest empty state are means over any states that are degenerate with them. Those within 0.3 eV can differ, since a flatter band nearby can outweigh that state.", "The empty d shell of Ba is projected on for the shares, and not for the counts.", "The empty d shell of Cs isn't projected on, so the other atoms' shares take in part of that weight.", "The d shell of Ba is wide enough to take in part of the neighbours' states, so its weight in the filled states can be too high.", "These states are calculated without spin–orbit coupling, which would split Ba 5p, Cs 5p and I 5p.", "The remaining notes are on the crystal's structure and ground state.", "The gap of a halide in r²SCAN+rVV10 is typically 25 to 35% too narrow, by our tests.", "With spin–orbit coupling a gap in r²SCAN+rVV10 is usually too narrow, so it needn't be nearer the real one than the gap without."], "caution": "Some of these results are doubtful; see the notes after them.", "structure": {"cell": {"a": 11.171, "c": 22.338}, "sites": [["Cs", "18f", 0.0136, 0.4039, 0.9209], ["Ba", "3a", 0, 0, 0], ["I", "6c", 0, 0, 0.3415], ["I", "18f", 0.0071, 0.2574, 0.0857]], "relaxed_in": "r²SCAN+rVV10", "starting_structure": "a calculated one from the Alexandria database"}, "values": {"filled_shells": {"Cs 5p": {"electrons_per_atom": 6.0, "centre_eV": -7.14, "lower_mark_eV": -7.3, "upper_mark_eV": -7.0}, "Ba 5p": {"electrons_per_atom": 6.0, "centre_eV": -12.03, "lower_mark_eV": -12.2, "upper_mark_eV": -10.8}, "I 5p": {"electrons_per_atom": 5.8, "centre_eV": -0.67, "lower_mark_eV": -1.2, "upper_mark_eV": -0.1}}, "shares_within_0.3_eV_of_the_valence_band_top_percent": {"I 5p": 97, "the rest": 3}, "shares_within_0.3_eV_of_the_conduction_band_bottom_percent": {"Ba 5d": 5, "I 5p": 2, "the rest": 93}, "shares_of_the_highest_filled_state_percent": {"I 5p": 97, "the rest": 3}, "shares_of_the_lowest_empty_state_percent": {"the rest": 100}}, "ground_state": {"method": "r²SCAN+rVV10", "program": "our DFT code", "energy_above_hull_meV_per_atom": 47, "magnetic_order": "none"}, "notes_on_the_results": {"notes": ["The highest energy at which Cs 5p holds most of the states is −6.98 eV, and the next band begins 5.45 eV above that. The highest energy at which Ba 5p holds most of the states is −12.13 eV, and the next band begins 1.05 eV above that.", "The rest of the states lies in shells that aren't named, such as most elements' outer s, or in no orbital, as between the atoms. At the conduction-band bottom it is so large that the named shells are a poor description. Most metals' empty p shells aren't projected on, so their neighbours' counts and shares take in part of that weight."]}, "run_times": {"this_property": ["Our DFT code, r²SCAN+rVV10 single point with density of states, 2 runs (15 atoms, 3×3×3 k-mesh, 7×7×7 k-mesh for the density of states): 27 to 57 s each on 16 vCPUs.", "Of these, the runs added for the analysis of the shells (methods run: r²SCAN+rVV10) used 15 vCPU-minutes.", "Of these, the runs added for the analysis of the band edges (methods run: r²SCAN+rVV10) used 7.2 vCPU-minutes.", "A calculation may also rest on runs that weren't added for it."]}}